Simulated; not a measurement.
{"formula": "EuBi2O6", "space_group": "P-31m", "property": "magnetic ground state among collinear orders", "method": {"name": "r²SCAN", "program": "dft", "known_error": "On compounds whose moments are Eu's in our tests, it told rightly whether a magnet has a net moment or is an antiferromagnet in 40 of 65, gave a net moment to 25 of the 51 antiferromagnets, and gave moments to all 6 that have no magnetic order. Its competing phases and elements may have used any of our builds. Put on one zero, their energies agreed within 0.13 meV per atom in nine of ten, but about one magnetic run in fifty ended in another state."}, "notes": ["The moments are spins alone, and a site's is that within a sphere whose radius is about 0.4 of its atom's shortest bond.", "The values with spin–orbit coupling rest on a further run, with no atom moved and the spins started along c. All the others leave it out.", "r²SCAN can make the volume of a compound of divalent Eu 5% too small. It also binds trivalent Eu too weakly, by about 0.6 eV for each Eu atom beyond its usual error, in our test against measurement.", "r²SCAN can choose the wrong magnetic order in a metal."], "caution": "Some of these results are doubtful; see the notes after them.", "structure": {"cell": {"a": 5.638, "c": 5.033}, "sites": [["Eu", "1a", 0, 0, 0], ["Bi", "2d", "1/3", "2/3", 0.5], ["O", "6k", 0.3588, 0, 0.2718]], "relaxed_in": "r²SCAN", "starting_structure": "a calculated one from the Alexandria database"}, "values": {"magnetic_order": "antiferromagnetic", "kind_of_order_is_decided_in_this_method": true, "net_moment_μB_per_formula_unit": 0.0, "site_moments_μB": {"Eu": [6.32, -6.32], "O": [0.02, -0.02]}, "with_spin_orbit": {"sizes_of_spin_moments_μB": {"Eu": 6.29}}, "without_it_on_the_same_k_points": {"sizes_of_spin_moments_μB": {"Eu": 6.32}}, "list_of_orders": [{"order": "the ground state's order (spins opposed in all of the Eu–Eu pairs at 5.03 Å and 2/3 at 5.64 Å)", "energy_meV_per_magnetic_atom": -19.2}, {"order": "spins opposed in none of the Eu–Eu pairs at 5.03 Å and 2/3 at 5.64 Å", "energy_meV_per_magnetic_atom": -16.8}, {"order": "spins opposed in all of the Eu–Eu pairs at 5.03 Å and none at 5.64 Å", "energy_meV_per_magnetic_atom": -14.5}, {"order": "parallel spins", "energy_meV_per_magnetic_atom": 0}]}, "ground_state": {"method": "r²SCAN", "program": "dft", "energy_above_hull_meV_per_atom": 90}, "notes_on_the_results": {"notes": ["By their coarse meshes of k-points, the list's energies can be several meV off.", "Its Eu has a moment of about 6 μB, which marks it as trivalent, or nearly so. The real trivalent ion has no moment in its ground state, since its orbital moment, which is left out here, cancels its spin. r²SCAN also puts its one empty majority-spin 4f level at or just above the Fermi level, which closes any real gap or makes it far too narrow.", "Spins are opposed in all of the Eu–Eu pairs at 5.03 Å and in 2/3 at 5.64 Å. The spins form alternating (101) layers, 3.5 Å apart.", "This is the lowest state found from six collinear starts. The list's distances and energies, per Eu, are from rougher runs with fewer k-points, on the structure relaxed from parallel spins. With the full k-points, and relaxed only where that promised a gain, this state lies 17.9 meV per Eu below parallel spins. Relaxing this order promised next to no gain, so its structure is the one to which the parallel start relaxed.", "r²SCAN puts europium's filled 4f states too high, which often closes a gap. In that functional the crystal's electrons nearly fill whole bands, so the real one may well be a semiconductor."]}}